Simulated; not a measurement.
{"formula": "CaZnSiO4·H2O", "space_group": "Cc", "property": "elastic stiffness", "method": {"name": "r²SCAN, from the stresses under strains of about 1% with the atoms relaxed, at 0 K", "program": "dft", "known_error": "In our tests of r²SCAN on semiconductors and insulators without moments, the bulk modulus was typically 6% from the measured one (167 crystals), and the shear modulus 4%, mostly too high (57)."}, "notes": ["The constants are the independent ones, in Voigt's notation, with x along a and y in the plane of a and b.", "The first three moduli are a polycrystal's, as Hill's means of Reuss's and Voigt's bounds, and they give the sound speeds and the Debye temperature. The hydrostatic bulk modulus is a single crystal's, in the limit of zero pressure. The minimum conductivity is Cahill's estimate of what vibrations alone would carry in the same solid fully disordered, at high temperature, and isn't the crystal's.", "An elastically stable crystal can still have unstable vibrations.", "The remaining notes are on the crystal's structure and ground state.", "The gap in r²SCAN is typically 20 to 30% too narrow, by our tests."], "structure": {"cell": {"a": 5.111, "b": 15.859, "c": 5.413, "beta": 103.27}, "sites": [["Ca", "4a", 0, 0.0726, 0], ["Zn", "4a", 0.1545, 0.2495, 0.3603], ["H", "4a", 0.2994, 0.0826, 0.5793], ["H", "4a", 0.4717, 0.0125, 0.7533], ["Si", "4a", 0.1647, 0.3619, 0.8788], ["O", "4a", 0.2563, 0.4547, 0.8063], ["O", "4a", 0.2809, 0.3405, 0.1774], ["O", "4a", 0.293, 0.0418, 0.7153], ["O", "4a", 0.2911, 0.2927, 0.7068], ["O", "4a", 0.3365, 0.1438, 0.3112]], "relaxed_in": "r²SCAN", "starting_structure": "a measured one from the Crystallography Open Database"}, "values": {"bulk_modulus_GPa": 96.6, "shear_modulus_GPa": 46.5, "young_modulus_GPa": 120, "poisson_ratio": 0.29, "elastically_stable": true, "elastic_constants_GPa": {"C11": 150, "C12": 61.6, "C13": 66.6, "C22": 132, "C23": 76.3, "C33": 191, "C44": 52.6, "C55": 38.0, "C66": 57.5, "C15": 4.0, "C25": 1.0, "C35": -8.2, "C46": -2.2}, "density_g_per_cm3": 3.35, "hydrostatic_bulk_modulus_GPa": 95.2, "bulk_modulus_bounds_GPa": [95.2, 98.0], "shear_modulus_bounds_GPa": [45.4, 47.5], "universal_anisotropy_index": 0.27, "bulk_over_shear_modulus": 2.08, "young_moduli_along_x_y_z_GPa": [114, 91.8, 137], "linear_compressibilities_along_x_y_z_per_TPa": [3.88, 4.58, 2.04], "longitudinal_sound_speed_km_per_s": 6.88, "transverse_sound_speed_km_per_s": 3.72, "mean_sound_speed_km_per_s": 4.15, "debye_temperature_K": 562, "minimum_lattice_thermal_conductivity_W_per_m_K": 1.6}, "measured": ["Measured: density 3.33 g/cm³ (clinohedrite).", "Measured: density 3.25 g/cm³ (clinohedrite, calculated from unit cell, X-ray).", "Measured: density 3.33 g/cm³ (clinohedrite, measured specific gravity)."], "ground_state": {"method": "r²SCAN", "program": "dft", "energy_above_hull_meV_per_atom": 0, "magnetic_order": "none"}, "run_times": {"this_property": ["r²SCAN relaxation in a fixed cell for the elastic constants, 9 runs (20 atoms, 108 k-points): from 38 s to 7.5 min (both of those: 6 steps) on 4 vCPUs, summing to 16 min."]}}